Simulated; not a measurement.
{"formula": "NaLi3SiO4", "space_group": "I4_1/a", "property": "point defect", "of": {"defect": "N on O's site", "site": ["O", "16f", 0.0519, 0.4234, 0.7009]}, "method": {"name": "DD-RSH-CAM supercell at one k-point, with the atoms held where r²SCAN left them after a search in PBEsol, and corrected for its size", "program": "VASP 6.6.1, with our DFT code for the band gap and the permittivities, and pydefect 0.10.1 for the correction", "known_error": "Four deep acceptors' levels were 0.4 to 1.2 eV deeper than measured."}, "notes": ["Each charge's spin was chosen at a k-point that splits degenerate levels, and in PBEsol unless another came close there, so a higher one may be the true one. Only the nearest neighbours are listed, so longer bonds may be left out.", "In our tests on nine oxides of Zn, Cd or main-group metals, DD-RSH-CAM's gap was always wider than the measured one, by 0.7 eV on average. So this gap may be too wide, and levels may lie nearer one edge or both than is given.", "The remaining notes are on the crystal's structure and ground state.", "The gap in r²SCAN is typically 20 to 30% too narrow, by our tests."], "caution": "Some of these results are doubtful; see the notes after them.", "values": {"host_band_gap_eV": 9.23, "stable_charges": [1, 0, -1], "transition_levels": [{"charges": "+1/0", "above_valence_band_eV": 3.58, "below_conduction_band_eV": 5.65}, {"charges": "0/-1", "above_valence_band_eV": 5.27, "below_conduction_band_eV": 3.96}]}, "structure": {"origin_choice": 2, "cell": {"a": 10.731, "c": 12.571}, "sites": [["Na", "16f", 0.2214, 0.0136, 0.4046], ["Li", "16f", 0.0003, 0.385, 0.3212], ["Li", "16f", 0.0201, 0.092, 0.056], ["Li", "16f", 0.03, 0.0895, 0.5632], ["Si", "16f", 0.0383, 0.0691, 0.8054], ["O", "16f", 0.0397, 0.3982, 0.9138], ["O", "16f", 0.0519, 0.4234, 0.7009], ["O", "16f", 0.0829, 0.4235, 0.1834], ["O", "16f", 0.0951, 0.4138, 0.453]], "relaxed_in": "r²SCAN", "starting_structure": "a measured one from the Crystallography Open Database"}, "ground_state": {"method": "r²SCAN", "program": "our DFT code", "energy_above_hull_meV_per_atom": 0, "magnetic_order": "none"}, "notes_on_the_results": {"notes": ["Charges from +1 to −1 were calculated, in a supercell of 72 atoms whose images lie 9.9 Å apart. There, at one mean-value k-point, away from Γ, VASP relaxed 13 defect structures with PBEsol, and then, with r²SCAN, the best at each charge that the defect held. A relaxation stops, often at its first step in the second functional, once it is predicted to gain under 4 meV more in the first or 8 meV in the second, and that gain is counted. One that runs out of steps may have up to 50 meV left. The size correction (after Kumagai and Oba) uses a static permittivity of 7.4 to 8.1 by axis. Of three sites it is on the one that is lowest at a charge of −1, by 0.00 and 0.01 eV in PBEsol. Its other charges were started only there, and on another site its levels may differ. Of the four sites that O has, only three were calculated.", "VASP then ran DD-RSH-CAM on three of the defect's structures and on the perfect cell, with the atoms held. Those are the states that were stable in r²SCAN or might become so, and the hybrid hasn't tested any other charge. The valence-band top is the perfect cell's highest level, moved by r²SCAN's step from its k-point to the true top, and the gap of 9.2 eV is DD-RSH-CAM's by our DFT code. DD-RSH-CAM's share of exact exchange falls from 100% at short range to 40% at long range, which is the inverse of the crystal's electronic permittivity, and is half way between at 0.4 Å.", "As the Fermi level rises through the gap, the defect's charge goes from +1 to 0, then −1. (+1/0) lies 3.58 eV above the valence-band top and 5.65 eV below the conduction-band bottom. (0/−1) lies 5.27 eV above the valence-band top and 3.96 eV below the conduction-band bottom.", "Counting from the valence-band top, the study from r²SCAN's energies, in HSE06's gap of 6.5 eV, has (+1/0) at 1.50 eV; (0/−1) at 3.16 eV. That puts (+1/0) 4.97 eV and (0/−1) 3.31 eV below HSE06's conduction-band bottom.", "At a charge of −1, it has 1 Si at 1.65 Å, 3 Li at 1.92 to 2.03 Å and 1 Na at 2.37 Å, where O had 1 Si at 1.63 Å, 3 Li at 1.94 to 2.15 Å and 1 Na at 2.45 Å. At a charge of 0, with one unpaired electron and 85% of the atoms' spin on one N, it has 1 Si at 1.71 Å, 3 Li at 2.00 to 2.19 Å and 1 Na at 2.48 Å, where O had 1 Si at 1.63 Å, 3 Li at 1.94 to 2.15 Å and 1 Na at 2.45 Å. At a charge of +1, with two unpaired electrons and 84% of the atoms' spin on one N, it has 1 Si at 1.78 Å, 3 Li at 2.09 to 2.48 Å and 1 Na at 2.67 Å, where O had 1 Si at 1.63 Å, 3 Li at 1.94 to 2.15 Å and 1 Na at 2.45 Å.", "At a charge of 0, DD-RSH-CAM leaves a force of 1.0 eV/Å, net of any in the perfect cell, on an atom, so that state might gain up to some tenths of an eV by relaxing."]}, "run_times": {"this_property": ["Our DFT code, r²SCAN DFPT permittivity and Born charges with their ground state (72 atoms, 16 k-points, further k-points of its own for the field's response): 20 s on 16 vCPUs (AMD EPYC).", "Our DFT code, RPA@r²SCAN dielectric matrix at one q-point with its ground state (72 atoms, 1 k-point, 3,019 empty bands, 100 eV screening cutoff): 2.6 min on 16 vCPUs (AMD EPYC).", "Our DFT code, DD-RSH-CAM single point (72 atoms, 2×2×2 k-mesh): 3.6 min on 16 vCPUs (Intel Xeon).", "Our DFT code, DD-RSH-CAM's screened stand-in single point with band energies (72 atoms, 2×2×2 k-mesh, bands at 2 k-points): 5.0 min on 16 vCPUs (Intel Xeon).", "Our DFT code, r²SCAN single point (72 atoms, 16 k-points): 7 s on 16 vCPUs (AMD EPYC).", "Our DFT code, HSE06 single point with band energies (72 atoms, 2×2×2 k-mesh, bands at 2 k-points): 4.9 min on 16 vCPUs (AMD EPYC).", "Our DFT code, r²SCAN single point with band energies (72 atoms, 3×3×3 k-mesh, bands at 4 k-points): 11 s on 16 vCPUs (AMD EPYC).", "Our DFT code, r²SCAN DFPT Γ-point phonons, permittivity and Born charges with their ground state (72 atoms, 16 k-points, further k-points of its own for the field's response): 4.5 min on 16 vCPUs (AMD EPYC).", "pydefect, finite-size charge corrections, 14 runs: 2 to 3 s each on 4 vCPUs, summing to 37 s.", "Its runs, timed or not, include those on the perfect crystal, and the semilocal search for the defect's structures."]}}